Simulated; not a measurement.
{"formula": "BaLa5Se6", "space_group": "C2/m", "property": "plasma frequency and Fermi velocity", "method": {"name": "r²SCAN+rVV10", "program": "The DFT code and BoltzTraP2 26.3.1", "known_error": "In our tests on 28 metals, its plasma frequencies missed the measured ones by 13% in the median and were mostly too high, most of all in the magnets Fe and FeSn, at 1.7 and 2.6 times the measured."}, "notes": ["BoltzTraP2 interpolated the bands from 11034 irreducible k-points. The sums over the Fermi surface are at 300 K, without spin–orbit coupling. The plasma frequency is Drude's, unscreened. All electrons are taken to have one mean free path λ, which isn't calculated. Correlations that make electrons heavier are left out."], "values": {"plasma_frequency_eV": 4.27, "rms_fermi_velocity_1e5_m_per_s": 6.17, "resistivity_times_mean_free_path_1e-16_ohm_m2": 17.3, "lowest_plasma_frequency_eV": 4.09, "highest_plasma_frequency_eV": 4.5, "resistivity_times_mean_free_path_along_best_axis_1e-16_ohm_m2": 15.8, "resistivity_times_mean_free_path_along_worst_axis_1e-16_ohm_m2": 18.8}, "structure": {"cell": {"a": 7.538, "b": 13.067, "c": 7.524, "beta": 109.57}, "sites": [["Ba", "2a", 0, 0, 0], ["La", "2d", 0, 0.5, 0.5], ["La", "4g", 0, 0.3329, 0], ["La", "4h", 0, 0.1625, 0.5], ["Se", "4i", 0.259, 0, 0.7474], ["Se", "8j", 0.2422, 0.3285, 0.7419]], "relaxed_in": "r²SCAN+rVV10", "starting_structure": "a calculated one from the Alexandria database"}, "ground_state": {"method": "r²SCAN+rVV10", "program": "dft", "energy_above_hull_meV_per_atom": 28, "magnetic_order": "none"}, "notes_on_the_results": {"notes": ["The plasma frequency is 4.50 eV at 2° from [101], 4.22 along b and 4.09 along [10−1], with a root mean square of 4.27. On their own k-mesh, these sums have 0.53 states per eV and atom at the Fermi level.", "The resistivity times λ is 15.8 × 10⁻¹⁶ Ω m² at 3° from [101], 17.7 along b and 18.8 at 3° from [10−1], with a harmonic mean of 17.3."]}, "run_times": {"this_property": ["r²SCAN+rVV10 single point with band energies, 19 runs (12 atoms, 135 k-points): from 14 s (bands at 183 k-points) to 1.9 min (bands at 1,577 k-points) on 16 vCPUs (AMD EPYC), summing to 21 min.", "BoltzTraP2, band interpolation and Boltzmann transport, 4 runs (12 atoms, 6 bands): from 3 s (68 irreducible k-points) to 8 s (1,241 irreducible k-points) on 4 vCPUs (AMD EPYC), summing to 20 s.", "BoltzTraP2, band interpolation and Boltzmann transport, 2 runs (12 atoms, 6 bands): 47 s (3,757 irreducible k-points) and 7.1 min (11,034 irreducible k-points) on 32 vCPUs (AMD EPYC).", "Together these used 9.7 vCPU-hours."]}}